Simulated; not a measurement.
{"formula": "Ba3Zn6Si4TeO20", "space_group": "C2/m", "property": "surface energy and band edges", "of": {"face": "(1 1 0)", "terminations": ["BaSiO, with 2 O at 0.29 Å beneath it as cut", "ZnO, with 2 O at 0.21 Å beneath it as cut"]}, "method": {"name": "r²SCAN on a slab", "program": "dft"}, "notes": ["The slab's two sides differ, so its energy and stress are their means, and any pair of numbers is in the order of the terminations.", "The slab is bare and stoichiometric. A learned potential (PET-OMat) chose its cut.", "The values leave out spin–orbit coupling.", "The remaining notes are on the crystal's structure and ground state.", "The gap in r²SCAN is typically 20 to 30% too narrow, by our tests."], "caution": "Some of these results are doubtful; see the notes after them.", "values": {"mean_surface_energy_J_per_m2": null, "ionisation_energy_eV": null, "electron_affinity_eV": null}, "structure": {"cell": {"a": 15.968, "b": 11.499, "c": 5.139, "beta": 107.24}, "sites": [["Ba", "2a", 0, 0, 0], ["Ba", "4i", 0.2873, 0, 0.2514], ["Zn", "4h", 0, 0.3444, 0.5], ["Zn", "8j", 0.1435, 0.2798, 0.1717], ["Si", "8j", 0.1498, 0.131, 0.6575], ["Te", "2b", 0, 0.5, 0], ["O", "4i", 0.1101, 0, 0.5346], ["O", "4i", 0.4298, 0, 0.633], ["O", "8j", 0.0707, 0.3818, 0.8931], ["O", "8j", 0.09, 0.2258, 0.4488], ["O", "8j", 0.141, 0.1362, 0.9639], ["O", "8j", 0.2493, 0.3657, 0.3406]], "relaxed_in": "r²SCAN", "starting_structure": "a calculated one from the Materials Project", "slab": {"atoms": 102, "thickness_A": 27.5, "surface_cell": {"a": 5.14, "b": 9.84, "gamma": 76.1}}}, "ground_state": {"method": "r²SCAN", "program": "dft", "energy_above_hull_meV_per_atom": 0, "magnetic_order": "none"}, "notes_on_the_results": {"notes": ["As cut, the slab has an electric field inside, from a polar cut or from charge that passes between its sides, and it wasn't relaxed. Another termination of this face needn't have one. Such a field tilts a slab's levels, and makes its energy depend on its thickness. So its figures are unreliable, and none is given as a value.", "The cut breaks 8.2 Ba–O (2.79 to 3.31 Å), 4.1 Zn–O (1.95 to 2.05 Å) and 2.0 Si–O (1.68 Å) bonds per nm², besides 2.0 Ba–O (3.49 Å) contacts, for the two new faces together."], "on_the_method": {"known_error": "None applies, since it gives no value."}}, "run_times": {"this_property": ["The learned potential PET-OMat, first guess at the structure, which DFT may not use (34 atoms): 18 s on 4 vCPUs (Intel Xeon).", "The learned potential PET-OMat, screening and relaxations of candidate slabs, 5 runs: from 1.9 min (at most 128 atoms, 1 face) to 20 min (at most 128 atoms, 13 faces) on 16 vCPUs (AMD EPYC), summing to 35 min.", "r²SCAN single point, 26 runs: from 17 s (68 atoms, 3 k-points, cell with vacuum) to 16 min (170 atoms, 36 k-points, cell with vacuum) on 16 vCPUs (Intel Xeon), summing to 80 min.", "r²SCAN single point (34 atoms, 32 k-points): 22 s on 4 vCPUs (Intel Xeon).", "r²SCAN relaxation in a fixed cell, 9 runs (cell with vacuum): from 48 s (68 atoms, 8 k-points, 5 steps) to 10 min (102 atoms, 32 k-points, 6 steps) on 16 vCPUs (Intel Xeon), summing to 22 min.", "r²SCAN single point with band energies, 4 runs (102 atoms, cell with vacuum): from 2.7 min (8 k-points, bands at 18 k-points) to 8.0 min (66 k-points, bands at 22 k-points) on 16 vCPUs (Intel Xeon), summing to 18 min.", "r²SCAN single point with band energies, 2 runs (34 atoms, bands at 1 k-point): 12 s (12 k-points) and 14 s (18 k-points) on 4 vCPUs (Intel Xeon).", "HSE06 single point with band energies (34 atoms, 12 k-points, bands at 1 k-point): 27 s on 16 vCPUs (AMD EPYC).", "HSE06 single point, 4 runs (68 atoms, cell with vacuum): from 1.7 min (3 k-points) to 8.3 min (12 k-points) on 16 vCPUs (Intel Xeon), summing to 15 min.", "Together these used 45 vCPU-hours.", "These runs were for 6 cuts of its faces together."]}}